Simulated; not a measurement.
{"material": "Zn₀.₇₅Cd₀.₂₅S₀.₅Se₀.₅/GaAs on GaAs(110)", "family": "junctions between semiconductors of different families", "design": {"substrate": "GaAs", "face": "110", "first": "Zn0.75Cd0.25S0.5Se0.5", "second": "GaAs"}, "junction": "Zn₀.₇₅Cd₀.₂₅S₀.₅Se₀.₅/GaAs on GaAs(110)", "substrate": "GaAs", "face": "110", "method": "VASP. Each layer is strained to the substrate's lattice and relaxed in r²SCAN+rVV10. Its band edges are HSE06's, plus the shift that spin–orbit coupling gives the valence edge in r²SCAN. A superlattice of the two, relaxed in r²SCAN, lines them up. An alloy's conduction edge is the centre of its lowest unfolded valley. Its valence edge comes from the centre of its cell's three top levels, split again by the standard three-band formula, with its parents' calculated splitting under this strain and the cell's own strength of spin–orbit coupling.", "check_against_measurements": {"summary": "Against 14 measured junctions between families, the barrier for holes missed by 0.38 eV on average and by up to 0.75. Ten have germanium or its tin alloy as one side, six of them from one laboratory, and all ten steps came out too large in size. Only two join a III–V to a II–VI, and both came out about 0.2 eV too small. The other two, with silicon and copper chloride, came out 0.6 eV too small, and silicon-rich layers were left out of these rules after that was seen. Ten were measured on (001), where the offset depends on the interface's make-up, and all were calculated on (110). Barriers for electrons missed by 0.34 on average, their changes were no better than predicting none, and the gaps weren't scored.", "properties": {"barrier for holes": {"bar": "missed, with values 0.38 eV off on average against a bar of 0.34, though its error in a change is 0.17 where predicting no change has 0.49", "least_change_taken_as_resolved": "0.65 eV"}}, "failed": {"barrier for electrons": "an error in a change of 0.34 eV, against a bar of 0.17 and 0.33 for predicting no change"}}, "limits": "The atoms are at rest and the interfaces abrupt. Each layer is taken as coherent and uniform, whether or not it could be grown so. This method's gaps are mostly too small, by up to about 0.3 eV in cubic III–V compounds, 0.5 in cubic II–VI ones and 0.9 in ZnO, so it can close a narrow gap that is really open. Real interfaces between families mix and dope each other, which is left out. Against the centre of the top levels in cells of 256 atoms, in r²SCAN without spin–orbit coupling, an alloy's valence edge was mostly within 0.04 eV, but up to 0.12 too low in alloys of very unlike anions, whose highest, partly localised level lay up to 0.18 above it. The small cell also mixes the valleys, so the conduction edge can lie 0.3 eV above the cell's lowest level, and is then uncertain by about 0.1.", "definition": "A barrier is the step in energy that a carrier meets in passing from the first layer into the second, as the mean of the superlattice's two interfaces. For electrons it is the second layer's conduction edge less the first's, and for holes the first layer's valence edge less the second's.", "barriers_eV": {"HSE06": {"electrons": 0.137, "holes": -1.144}, "HSE06 with spin–orbit coupling": {"electrons": 0.137, "holes": -1.182}}, "alignment_as_calculated": "of type II, with electrons in the first layer and holes in the second, whose edges lie 1.17 eV apart, though its smaller barrier is near enough to zero for the method's error to change the type", "first_layer": {"material": "Zn0.75Cd0.25S0.5Se0.5", "cell": "one special quasirandom structure of 32 atoms", "unstrained_a_by_Vegards_law_A": 5.629, "mean_strain_in_plane_percent": 0.39, "strain_along_growth_axis_percent": -0.42, "mean_tensile_stress_in_plane_GPa": 0.6, "mean_bond_lengths_A": {"Cd–S": 2.529, "Cd–Se": 2.607, "Zn–S": 2.351, "Zn–Se": 2.455}, "band_gap_eV": {"HSE06": 2.419, "HSE06 with spin–orbit coupling": 2.349}, "HSE06_valleys_above_conduction_edge_eV": {"Γ": [0.0], "L": [1.39, 1.4, 1.45, 1.46], "X": [1.61, 1.6, 1.56], "Δ": [1.73, 1.73, 1.71]}, "splitting_of_top_two_valence_bands_from_its_parents_under_this_strain_eV": 0.026, "small_cells_own_highest_level_above_the_valence_edge_eV": 0.052, "structure_before_relaxing": {"cell_A": [[7.992, 0.0, 0.0], [0.0, 11.302, 0.0], [0.0, 0.0, 7.942]], "symbols": ["Zn", "S", "Zn", "Se", "Cd", "S", "Cd", "Se", "Zn", "S", "Zn", "Se", "Cd", "Se", "Zn", "S", "Zn", "S", "Zn", "Se", "Zn", "Se", "Zn", "S", "Zn", "Se", "Zn", "S", "Cd", "Se", "Zn", "S"], "positions_A": [[0.0, 0.0, 0.993], [0.0, 1.413, 2.978], [1.998, 2.826, 2.978], [1.998, 4.238, 0.993], [0.0, 0.0, 4.964], [0.0, 1.413, 6.949], [1.998, 2.826, 6.949], [1.998, 4.238, 4.964], [0.0, 5.651, 0.993], [0.0, 7.064, 2.978], [1.998, 8.476, 2.978], [1.998, 9.889, 0.993], [0.0, 5.651, 4.964], [0.0, 7.064, 6.949], [1.998, 8.476, 6.949], [1.998, 9.889, 4.964], [3.996, 0.0, 0.993], [3.996, 1.413, 2.978], [5.994, 2.826, 2.978], [5.994, 4.238, 0.993], [3.996, 0.0, 4.964], [3.996, 1.413, 6.949], [5.994, 2.826, 6.949], [5.994, 4.238, 4.964], [3.996, 5.651, 0.993], [3.996, 7.064, 2.978], [5.994, 8.476, 2.978], [5.994, 9.889, 0.993], [3.996, 5.651, 4.964], [3.996, 7.064, 6.949], [5.994, 8.476, 6.949], [5.994, 9.889, 4.964]]}, "structure_after_relaxing": {"cell_A": [[7.992, 0.0, 0.0], [0.0, 11.302, 0.0], [0.0, 0.0, 7.927]], "symbols": ["Zn", "S", "Zn", "Se", "Cd", "S", "Cd", "Se", "Zn", "S", "Zn", "Se", "Cd", "Se", "Zn", "S", "Zn", "S", "Zn", "Se", "Zn", "Se", "Zn", "S", "Zn", "Se", "Zn", "S", "Cd", "Se", "Zn", "S"], "positions_A": [[-0.092, 0.022, 1.018], [-0.016, 1.45, 2.857], [2.02, 2.651, 2.906], [1.983, 4.35, 1.127], [-0.008, -0.026, 4.92], [-0.141, 1.337, 7.042], [1.958, 2.708, 7.035], [1.973, 4.091, 4.845], [-0.03, 5.77, 1.067], [-0.024, 7.243, 2.89], [1.954, 8.522, 2.981], [1.978, 9.983, 1.006], [-0.093, 5.681, 4.879], [-0.02, 7.218, 7.008], [2.018, 8.589, 6.91], [2.093, 9.842, 4.922], [4.079, -0.036, 1.075], [4.016, 1.349, 2.968], [5.974, 2.714, 2.973], [6.005, 4.237, 1.008], [4.02, -0.102, 4.852], [4.115, 1.245, 6.921], [6.028, 2.771, 6.934], [6.025, 3.977, 4.939], [4.023, 5.68, 1.013], [4.023, 7.202, 2.897], [6.041, 8.576, 2.934], [6.009, 9.943, 1.03], [4.091, 5.593, 4.95], [4.015, 7.183, 7.024], [5.972, 8.648, 6.983], [5.91, 9.815, 4.925]]}}, "second_layer": {"material": "GaAs", "cell": "four atoms", "unstrained_a_by_Vegards_law_A": 5.651, "mean_strain_in_plane_percent": 0.0, "strain_along_growth_axis_percent": -0.0, "mean_tensile_stress_in_plane_GPa": -0.0, "mean_bond_lengths_A": {"Ga–As": 2.447}, "band_gap_eV": {"HSE06": 1.412, "HSE06 with spin–orbit coupling": 1.304}, "HSE06_valleys_above_conduction_edge_eV": {"Γ": [-0.0], "L": [0.35, 0.35, 0.35, 0.35], "Δ": [0.62, 0.62, 0.62], "X": [0.65, 0.65, 0.65]}, "r2SCAN_splitting_of_top_two_valence_bands_eV": 0.0, "structure_before_relaxing": {"cell_A": [[3.996, 0.0, 0.0], [0.0, 5.651, 0.0], [0.0, 0.0, 3.996]], "symbols": ["Ga", "As", "Ga", "As"], "positions_A": [[0.0, 0.0, 0.999], [0.0, 1.413, 2.997], [1.998, 2.826, 2.997], [1.998, 4.238, 0.999]]}, "structure_after_relaxing": {"cell_A": [[3.996, 0.0, 0.0], [0.0, 5.651, 0.0], [0.0, 0.0, 3.996]], "symbols": ["Ga", "As", "Ga", "As"], "positions_A": [[0.0, 0.0, 0.999], [0.0, 1.413, 2.997], [1.998, 2.826, 2.997], [1.998, 4.238, 0.999]]}}, "superlattice_before_relaxing": {"cell_A": [[7.992, 0.0, 0.0], [0.0, 11.302, 0.0], [0.0, 0.0, 31.838]], "symbols": ["Zn", "S", "Zn", "Se", "Cd", "S", "Cd", "Se", "Zn", "S", "Zn", "Se", "Cd", "Se", "Zn", "S", "Zn", "S", "Zn", "Se", "Zn", "Se", "Zn", "S", "Zn", "Se", "Zn", "S", "Cd", "Se", "Zn", "S", "Zn", "S", "Zn", "Se", "Cd", "S", "Cd", "Se", "Zn", "S", "Zn", "Se", "Cd", "Se", "Zn", "S", "Zn", "S", "Zn", "Se", "Zn", "Se", "Zn", "S", "Zn", "Se", "Zn", "S", "Cd", "Se", "Zn", "S", "Ga", "As", "Ga", "As", "Ga", "As", "Ga", "As", "Ga", "As", "Ga", "As", "Ga", "As", "Ga", "As", "Ga", "As", "Ga", "As", "Ga", "As", "Ga", "As", "Ga", "As", "Ga", "As", "Ga", "As", "Ga", "As", "Ga", "As", "Ga", "As", "Ga", "As", "Ga", "As", "Ga", "As", "Ga", "As", "Ga", "As", "Ga", "As", "Ga", "As", "Ga", "As", "Ga", "As", "Ga", "As", "Ga", "As", "Ga", "As", "Ga", "As", "Ga", "As"], "positions_A": [[7.9, 0.022, 1.018], [7.975, 1.45, 2.857], [2.02, 2.651, 2.906], [1.983, 4.35, 1.127], [7.984, 11.276, 4.92], [7.851, 1.337, 7.042], [1.958, 2.708, 7.035], [1.973, 4.091, 4.845], [7.962, 5.77, 1.067], [7.968, 7.243, 2.89], [1.954, 8.522, 2.981], [1.978, 9.983, 1.006], [7.899, 5.681, 4.879], [7.971, 7.218, 7.008], [2.018, 8.589, 6.91], [2.093, 9.842, 4.922], [4.079, 11.266, 1.075], [4.016, 1.349, 2.968], [5.974, 2.714, 2.973], [6.005, 4.237, 1.008], [4.02, 11.2, 4.852], [4.115, 1.245, 6.921], [6.028, 2.771, 6.934], [6.025, 3.977, 4.939], [4.023, 5.68, 1.013], [4.023, 7.202, 2.897], [6.041, 8.576, 2.934], [6.009, 9.943, 1.03], [4.091, 5.593, 4.95], [4.015, 7.183, 7.024], [5.972, 8.648, 6.983], [5.91, 9.815, 4.925], [7.9, 0.022, 8.946], [7.975, 1.45, 10.784], [2.02, 2.651, 10.834], [1.983, 4.35, 9.054], [7.984, 11.276, 12.847], [7.851, 1.337, 14.969], [1.958, 2.708, 14.963], [1.973, 4.091, 12.772], [7.962, 5.77, 8.995], [7.968, 7.243, 10.817], [1.954, 8.522, 10.908], [1.978, 9.983, 8.934], [7.899, 5.681, 12.806], [7.971, 7.218, 14.935], [2.018, 8.589, 14.837], [2.093, 9.842, 12.85], [4.079, 11.266, 9.002], [4.016, 1.349, 10.895], [5.974, 2.714, 10.9], [6.005, 4.237, 8.935], [4.02, 11.2, 12.779], [4.115, 1.245, 14.848], [6.028, 2.771, 14.861], [6.025, 3.977, 12.867], [4.023, 5.68, 8.94], [4.023, 7.202, 10.824], [6.041, 8.576, 10.861], [6.009, 9.943, 8.958], [4.091, 5.593, 12.877], [4.015, 7.183, 14.952], [5.972, 8.648, 14.911], [5.91, 9.815, 12.852], [0.0, 0.0, 16.854], [0.0, 1.413, 18.852], [1.998, 2.826, 18.852], [1.998, 4.238, 16.854], [0.0, 0.0, 20.85], [0.0, 1.413, 22.848], [1.998, 2.826, 22.848], [1.998, 4.238, 20.85], [0.0, 0.0, 24.846], [0.0, 1.413, 26.843], [1.998, 2.826, 26.843], [1.998, 4.238, 24.846], [0.0, 0.0, 28.841], [0.0, 1.413, 30.839], [1.998, 2.826, 30.839], [1.998, 4.238, 28.841], [0.0, 5.651, 16.854], [0.0, 7.064, 18.852], [1.998, 8.476, 18.852], [1.998, 9.889, 16.854], [0.0, 5.651, 20.85], [0.0, 7.064, 22.848], [1.998, 8.476, 22.848], [1.998, 9.889, 20.85], [0.0, 5.651, 24.846], [0.0, 7.064, 26.843], [1.998, 8.476, 26.843], [1.998, 9.889, 24.846], [0.0, 5.651, 28.841], [0.0, 7.064, 30.839], [1.998, 8.476, 30.839], [1.998, 9.889, 28.841], [3.996, 0.0, 16.854], [3.996, 1.413, 18.852], [5.994, 2.826, 18.852], [5.994, 4.238, 16.854], [3.996, 0.0, 20.85], [3.996, 1.413, 22.848], [5.994, 2.826, 22.848], [5.994, 4.238, 20.85], [3.996, 0.0, 24.846], [3.996, 1.413, 26.843], [5.994, 2.826, 26.843], [5.994, 4.238, 24.846], [3.996, 0.0, 28.841], [3.996, 1.413, 30.839], [5.994, 2.826, 30.839], [5.994, 4.238, 28.841], [3.996, 5.651, 16.854], [3.996, 7.064, 18.852], [5.994, 8.476, 18.852], [5.994, 9.889, 16.854], [3.996, 5.651, 20.85], [3.996, 7.064, 22.848], [5.994, 8.476, 22.848], [5.994, 9.889, 20.85], [3.996, 5.651, 24.846], [3.996, 7.064, 26.843], [5.994, 8.476, 26.843], [5.994, 9.889, 24.846], [3.996, 5.651, 28.841], [3.996, 7.064, 30.839], [5.994, 8.476, 30.839], [5.994, 9.889, 28.841]]}, "superlattice_after_relaxing": {"cell_A": [[7.992, 0.0, 0.0], [0.0, 11.302, 0.0], [0.0, 0.0, 31.838]], "symbols": ["Zn", "S", "Zn", "Se", "Cd", "S", "Cd", "Se", "Zn", "S", "Zn", "Se", "Cd", "Se", "Zn", "S", "Zn", "S", "Zn", "Se", "Zn", "Se", "Zn", "S", "Zn", "Se", "Zn", "S", "Cd", "Se", "Zn", "S", "Zn", "S", "Zn", "Se", "Cd", "S", "Cd", "Se", "Zn", "S", "Zn", "Se", "Cd", "Se", "Zn", "S", "Zn", "S", "Zn", "Se", "Zn", "Se", "Zn", "S", "Zn", "Se", "Zn", "S", "Cd", "Se", "Zn", "S", "Ga", "As", "Ga", "As", "Ga", "As", "Ga", "As", "Ga", "As", "Ga", "As", "Ga", "As", "Ga", "As", "Ga", "As", "Ga", "As", "Ga", "As", "Ga", "As", "Ga", "As", "Ga", "As", "Ga", "As", "Ga", "As", "Ga", "As", "Ga", "As", "Ga", "As", "Ga", "As", "Ga", "As", "Ga", "As", "Ga", "As", "Ga", "As", "Ga", "As", "Ga", "As", "Ga", "As", "Ga", "As", "Ga", "As", "Ga", "As", "Ga", "As", "Ga", "As"], "positions_A": [[7.914, -0.004, 0.93], [7.969, 1.327, 2.852], [2.021, 2.516, 2.835], [1.992, 4.183, 1.008], [7.982, 11.16, 4.914], [7.856, 1.238, 7.025], [1.961, 2.621, 6.958], [1.972, 3.992, 4.751], [7.993, 5.699, 0.999], [7.973, 7.143, 2.864], [1.96, 8.412, 2.982], [1.99, 9.905, 1.017], [7.9, 5.583, 4.855], [7.974, 7.104, 6.992], [2.021, 8.472, 6.9], [2.093, 9.73, 4.919], [4.073, 11.285, 0.981], [4.019, 1.23, 2.978], [5.973, 2.591, 2.984], [6.003, 4.185, 1.068], [4.022, 11.082, 4.849], [4.114, 1.146, 6.9], [6.03, 2.668, 6.915], [6.025, 3.88, 4.929], [3.999, 5.625, 0.901], [4.018, 7.09, 2.85], [6.035, 8.473, 2.884], [6.002, 9.885, 0.982], [4.088, 5.496, 4.916], [4.016, 7.066, 7.007], [5.974, 8.53, 6.95], [5.909, 9.695, 4.892], [7.901, -0.085, 8.926], [7.975, 1.332, 10.772], [2.02, 2.534, 10.784], [1.984, 4.235, 9.005], [7.99, 11.181, 12.857], [7.869, 1.291, 14.975], [1.968, 2.725, 15.016], [1.97, 3.962, 12.727], [7.963, 5.656, 8.977], [7.968, 7.134, 10.799], [1.956, 8.411, 10.887], [1.979, 9.873, 8.915], [7.91, 5.559, 12.779], [7.985, 7.13, 14.899], [2.019, 8.566, 14.865], [2.092, 9.738, 12.823], [4.078, 11.161, 8.974], [4.018, 1.238, 10.869], [5.977, 2.602, 10.877], [6.005, 4.128, 8.918], [4.018, 11.089, 12.753], [4.105, 1.206, 14.793], [6.029, 2.763, 14.901], [6.029, 3.866, 12.836], [4.023, 5.572, 8.93], [4.024, 7.086, 10.824], [6.039, 8.468, 10.823], [6.008, 9.834, 8.919], [4.081, 5.463, 12.876], [4.001, 7.094, 14.942], [5.973, 8.577, 14.866], [5.914, 9.718, 12.8], [-0.028, 0.035, 16.949], [-0.001, 1.537, 18.871], [1.995, 2.958, 18.913], [1.994, 4.39, 16.955], [0.001, 0.112, 20.865], [-0.0, 1.518, 22.865], [1.998, 2.926, 22.9], [1.998, 4.343, 20.918], [-0.002, 0.104, 24.858], [0.001, 1.517, 26.85], [1.998, 2.932, 26.876], [1.997, 4.346, 24.883], [-0.002, 0.107, 28.844], [-0.008, 1.465, 30.855], [1.996, 2.842, 30.778], [2.001, 4.354, 28.866], [-0.031, 5.724, 16.952], [-0.009, 7.181, 18.899], [1.991, 8.594, 18.852], [1.982, 9.967, 16.833], [-0.001, 5.75, 20.884], [-0.003, 7.174, 22.872], [1.997, 8.585, 22.864], [1.997, 9.998, 20.861], [-0.002, 5.756, 24.866], [0.001, 7.166, 26.864], [1.998, 8.581, 26.864], [1.996, 9.995, 24.865], [-0.003, 5.769, 28.871], [-0.006, 7.13, 30.892], [1.996, 8.51, 30.804], [1.999, 9.997, 28.864], [4.007, -0.001, 16.946], [3.993, 1.538, 18.851], [5.994, 2.952, 18.85], [5.993, 4.289, 16.801], [3.992, 0.117, 20.857], [3.994, 1.516, 22.868], [5.992, 2.927, 22.866], [5.99, 4.342, 20.867], [3.996, 0.102, 24.866], [3.994, 1.515, 26.865], [5.993, 2.927, 26.868], [5.993, 4.34, 24.866], [3.998, 0.113, 28.873], [4.005, 1.465, 30.9], [5.997, 2.86, 30.792], [5.991, 4.355, 28.864], [4.023, 5.711, 16.981], [4.0, 7.189, 18.906], [5.995, 8.591, 18.899], [5.995, 9.928, 16.872], [3.994, 5.756, 20.886], [3.997, 7.176, 22.871], [5.993, 8.59, 22.881], [5.992, 10.01, 20.886], [3.997, 5.754, 24.858], [3.994, 7.169, 26.845], [5.994, 8.575, 26.882], [5.994, 9.993, 24.884], [3.999, 5.777, 28.846], [4.002, 7.134, 30.863], [5.996, 8.537, 30.84], [5.993, 9.997, 28.879]]}, "run_times": ["r²SCAN+rVV10 relaxation of a strained layer in VASP, 2 runs (4 to 32 atoms): 31 to 4,449 s each on 16 vCPUs (AMD EPYC, Intel Xeon).", "r²SCAN and HSE06 levels of a strained layer in VASP, 2 runs (4 to 32 atoms): 118 to 1,324 s each on 16 vCPUs (AMD EPYC, Intel Xeon).", "r²SCAN levels of a strained layer, without and with spin–orbit coupling, in VASP, 2 runs (4 to 32 atoms): 30 to 660 s each on 16 vCPUs (AMD EPYC).", "r²SCAN relaxation of the superlattice in VASP (128 atoms): 2,754 s on 60 vCPUs (AMD EPYC)."]}